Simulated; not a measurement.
{"formula": "Cs2Ca3(SO4)4", "space_group": "P2_1/c", "property": "Bader charges", "method": {"name": "r²SCAN, with Bader's analysis of the density", "program": "our DFT code", "known_error": "In our tests on over 100 crystals, our DFT code's and VASP's mean charges of an element differed by 0.01 e in the median, and by about 0.3 e at most, in perchlorates, where our DFT code's match a calculation with all the electrons."}, "notes": ["A Bader charge is not an oxidation state: in a salt it's usually smaller, and in an alloy it also counts how the atoms share the space.", "Our own script averages the atoms' charges, and gives any maximum of the density on a bond between two like atoms of a non-metal or metalloid to those atoms.", "The remaining notes are on the crystal's structure and ground state.", "The gap in r²SCAN is typically 20 to 30% too narrow, by our tests."], "structure": {"cell": {"a": 9.939, "b": 9.372, "c": 9.903, "beta": 118.91}, "sites": [["Cs", "4e", 0.3377, 0.1671, 0.4394], ["Ca", "2a", 0, 0, 0], ["Ca", "4e", 0.2444, 0.6283, 0.2422], ["S", "4e", 0.0253, 0.6633, 0.8295], ["S", "4e", 0.393, 0.5603, 0.6467], ["O", "4e", 0.0086, 0.683, 0.3533], ["O", "4e", 0.0771, 0.6574, 0.7108], ["O", "4e", 0.124, 0.0906, 0.7301], ["O", "4e", 0.1408, 0.5968, 0.9736], ["O", "4e", 0.2661, 0.0447, 0.1006], ["O", "4e", 0.3783, 0.6725, 0.7436], ["O", "4e", 0.3867, 0.6253, 0.5079], ["O", "4e", 0.4579, 0.5116, 0.2592]], "relaxed_in": "r²SCAN", "starting_structure": "a measured one from the Crystallography Open Database"}, "values": {"mean_charges_e": {"Cs": 0.92, "Ca": 1.69, "S": 4.1, "O": -1.46}, "mean_basin_volumes_Å3": {"Cs": 37.0, "Ca": 12.2, "S": 3.5, "O": 17.1}}, "ground_state": {"method": "r²SCAN", "program": "our DFT code", "energy_above_hull_meV_per_atom": 12, "magnetic_order": "none"}, "run_times": {"this_property": ["Our DFT code, r²SCAN single point with Bader charges (50 atoms, 60 k-points): 43 s on 16 vCPUs (AMD EPYC)."]}}